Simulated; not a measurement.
{"material": "Mo₂N on ZnTe(110)", "family": "metallic compounds on III–V and II–VI semiconductors", "design": {"semiconductor": "ZnTe", "face": "(110)", "contact": "Mo2N"}, "name": "Mo₂N on ZnTe(110)", "semiconductor": "ZnTe", "semiconductor_face": "(110)", "contact": "Mo2N", "contact_structure": "relaxed from COD 1541975", "contact_space_group": "I4_1/amd", "spin": "none, so any magnetic order is left out", "terminating_element": null, "segregated_element": null, "method": "Periodic cells of alternating semiconductor and contact, each with two interfaces and its own orientation of the contact, which takes the strain. The learned potential PET-MAD chose each cell's endings and arrangement. Our DFT code then relaxed all but the semiconductor's middle in r²SCAN (PAW, 480 eV). A barrier joins r²SCAN's Fermi level to the bulk's HSE06 band edges through the electrostatic potential in that middle, with spin–orbit coupling in the valence edge. It and the interface energy are means of the cell's two interfaces. The interface energy is against the bulk semiconductor and the strained contact, whose strain energy is the learned potential's, at the chemical potentials given, which are in the middle of any range that is left free, and against the pure element for any added atoms. That with no reservoir has each cell at the potentials that favour it least, of those that the two crystals allow. A relaxation has settled once its forces are under 0.12 eV/Å and the next step promises under 0.03 eV, or once they are under 0.35 eV/Å and two steps have gained under 0.03 eV.", "check_against_measurements": {"summary": "This method failed its comparison with measurements on such contacts. Against 47 published barriers of cleanly laid contacts on III–V crystals, nearly all pure metals and two on an antimony-covered face, it was 0.30 eV off (root mean square), and 0.19 eV too low on average. The difference between two contacts on one crystal was 0.22 eV off, which is worse than the 0.17 eV of predicting none, though the difference between two semiconductors under one metal did beat that. These compounds, the ordered alloys and interface energies are unchecked. So these values are this method's, and aren't known to be a real contact's.", "properties": {}}, "notes": ["with one cell, the barrier is that of the arrangement found, and another search could give a different one", "every interface is clean and at 0 K; the search lets the outer 3 to 4 Å of each crystal mix, which for a reactive metal can take up most or all of the contact, as that may be only 11 Å thick", "the search is short and can miss the lowest arrangement, and the barriers have no image lowering or band bending", "the k-mesh is shifted to leave out the zone's centre, so states at a band's very edge aren't sampled; a negative barrier means that the Fermi level lies in the band, and its size is rough", "VASP supplied the band edges' small steps from the k-mesh to the true extrema, and the spin–orbit shift", "the comparison with measurements above has no II–VI crystal; in a separate one, electron barriers on ZnS, ZnTe and CdTe were nearly 0.4 eV too low"], "caution": "Some of these results are doubtful; see the notes after them.", "electron_barrier_eV": 1.21, "hole_barrier_eV": 0.75, "hse06_band_gap_eV": 1.96, "interface_energy_J_per_m2": 0.99, "interface_energy_with_no_reservoir_J_per_m2": 1.37, "values_are": "means over the cells", "cells_without_a_result": 0, "barrier_standard_error_eV": 0.14, "barrier_standard_error_is": "from the 0.14 eV by which such a contact's cells usually scatter", "chemical_potentials_against_the_elements_eV": {"Zn": -0.57, "Te": -0.57, "Mo": -0.24, "N": -0.48}, "cells": [{"contact_face": "(001)", "contact_strains_percent": [1.6, -4.2], "area_angstrom2": 105.8, "formula": "Mo96N48Te50Zn41", "electron_barrier_eV": 1.21, "hole_barrier_eV": 0.75, "interface_energy_J_per_m2": 0.99, "k_mesh": [4, 2, 1], "largest_force_eV_per_angstrom": 0.11, "relaxation_settled": true, "thickest_mixed_layer_angstrom": 0.0, "contact_atoms": 144, "contact_atoms_over_3.6_angstrom_from_the_semiconductors": 108, "structure_from_the_learned_potential": {"lattice_angstrom": [[8.647, 0.0, 0.0], [0.0, 12.229, 0.0], [4.198, 3.007, 43.911]], "species": ["N", "N", "N", "N", "N", "N", "Mo", "Mo", "Mo", "Mo", "Mo", "Mo", "Mo", "Mo", "Mo", "Mo", "Mo", "Mo", "Mo", "Mo", "Mo", "Mo", "Mo", "Mo", "Mo", "Mo", "Mo", "Mo", "Mo", "Mo", "N", "N", "N", "N", "N", "N", "Te", "Te", "Te", "Te", "Te", "Te", "Te", "Te", "Te", "Zn", "Zn", "Zn", "Zn", "Zn", "Zn", "Zn", "Zn", "Te", "Te", "Te", "Te", "Te", "Te", "Te", "Te", "Zn", "Zn", "Zn", "Zn", "Te", "Te", "Te", "Te", "Zn", "Zn", "Zn", "Zn", "Te", "Te", "Te", "Te", "Zn", "Zn", "Zn", "Zn", "Te", "Te", "Te", "Te", "Zn", "Zn", "Zn", "Zn", "Te", "Te", "Te", "Te", "Zn", "Zn", "Zn", "Zn", "Te", "Te", "Te", "Te", "Zn", "Zn", "Zn", "Zn", "Zn", "Te", "Te", "Zn", "Zn", "Te", "Te", "Zn", "Zn", "Zn", "Zn", "Zn", "Te", "Te", "Te", "Te", "Zn", "Te", "Te", "Te", "Te", "Te", "N", "N", "N", "N", "N", "N", "Mo", "Mo", "Mo", "Mo", "Mo", "Mo", "Mo", "Mo", "Mo", "Mo", "Mo", "Mo", "Mo", "Mo", "Mo", "Mo", "Mo", "Mo", "Mo", "Mo", "Mo", "Mo", "Mo", "Mo", "N", "N", "N", "N", "N", "N", "N", "N", "N", "N", "N", "N", "Mo", "Mo", "Mo", "Mo", "Mo", "Mo", "Mo", "Mo", "Mo", "Mo", "Mo", "Mo", "Mo", "Mo", "Mo", "Mo", "Mo", "Mo", "Mo", "Mo", "Mo", "Mo", "Mo", "Mo", "N", "N", "N", "N", "N", "N", "N", "N", "N", "N", "N", "N", "Mo", "Mo", "Mo", "Mo", "Mo", "Mo", "Mo", "Mo", "Mo", "Mo", "Mo", "Mo", "Mo", "Mo", "Mo", "Mo", "Mo", "Mo", "Mo", "Mo", "Mo", "Mo", "Mo", "Mo", "N", "N", "N", "N", "N", "N"], "cartesian_positions_angstrom": [[8.63, 4.998, -17.296], [4.364, 4.998, -17.297], [0.01, 9.077, -17.227], [4.334, 9.077, -17.228], [4.334, 0.921, -17.226], [0.009, 0.92, -17.226], [8.635, 11.115, -17.029], [4.316, 11.115, -17.028], [0.034, 7.037, -17.068], [0.041, 2.96, -17.065], [4.278, 7.038, -17.066], [4.27, 2.96, -17.064], [2.169, 4.998, -17.054], [2.168, 9.101, -17.012], [2.168, 0.898, -17.012], [6.493, 9.012, -16.993], [6.492, 0.988, -16.993], [6.492, 4.997, -16.942], [6.492, 7.108, -15.261], [6.491, 2.883, -15.257], [2.166, 11.115, -15.188], [0.242, 4.997, -15.226], [4.098, 4.995, -15.227], [6.489, 11.117, -15.162], [8.657, 9.067, -15.138], [4.337, 9.066, -15.138], [8.653, 0.924, -15.135], [4.338, 0.924, -15.134], [2.167, 7.044, -15.135], [2.164, 2.951, -15.127], [0.002, 11.111, -14.971], [4.318, 11.111, -14.97], [8.608, 7.006, -14.97], [8.611, 2.986, -14.969], [4.361, 2.984, -14.97], [4.364, 7.004, -14.971], [2.162, 9.058, -13.164], [2.164, 5.005, -13.176], [6.486, 9.012, -13.16], [2.161, 0.923, -13.144], [6.487, 0.986, -13.139], [-0.003, 10.848, -9.904], [4.319, 10.847, -9.904], [4.331, 4.704, -9.869], [8.63, 4.699, -9.874], [2.157, 9.608, -9.232], [6.481, 9.612, -9.235], [2.156, 3.489, -9.197], [6.478, 3.468, -9.181], [0.004, 12.184, -7.628], [4.317, 12.184, -7.628], [4.327, 6.084, -7.619], [8.644, 6.081, -7.622], [2.159, 7.626, -7.561], [6.484, 7.632, -7.561], [2.159, 1.5, -7.543], [6.482, 1.485, -7.532], [0.0, 10.701, -5.405], [0.0, 4.586, -5.405], [4.324, 10.701, -5.405], [4.324, 4.586, -5.405], [2.162, 3.057, -5.405], [2.162, 9.172, -5.405], [6.486, 3.057, -5.405], [6.486, 9.172, -5.405], [2.162, 1.529, -3.243], [2.162, 7.643, -3.243], [6.486, 1.529, -3.243], [6.486, 7.643, -3.243], [4.324, 6.115, -3.243], [4.324, 0.0, -3.243], [0.0, 6.115, -3.243], [0.0, 0.0, -3.243], [4.324, 4.586, -1.081], [4.324, 10.701, -1.081], [0.0, 4.586, -1.081], [0.0, 10.701, -1.081], [6.486, 9.172, -1.081], [6.486, 3.057, -1.081], [2.162, 9.172, -1.081], [2.162, 3.057, -1.081], [6.486, 7.643, 1.081], [6.486, 1.529, 1.081], [2.162, 7.643, 1.081], [2.162, 1.529, 1.081], [0.0, 0.0, 1.081], [0.0, 6.115, 1.081], [4.324, 0.0, 1.081], [4.324, 6.115, 1.081], [0.0, 10.701, 3.243], [0.0, 4.586, 3.243], [4.324, 10.701, 3.243], [4.324, 4.586, 3.243], [2.162, 3.057, 3.243], [2.162, 9.172, 3.243], [6.486, 3.057, 3.243], [6.486, 9.172, 3.243], [2.162, 1.529, 5.405], [2.162, 7.643, 5.405], [6.486, 1.529, 5.405], [6.486, 7.643, 5.405], [4.324, 6.115, 5.405], [4.324, 0.0, 5.405], [0.0, 6.115, 5.405], [0.0, 0.0, 5.405], [6.491, 3.127, 7.488], [0.018, 4.562, 7.533], [4.304, 4.568, 7.541], [2.15, 3.019, 7.562], [2.152, 9.167, 7.577], [8.641, 10.714, 7.602], [4.344, 10.694, 7.623], [6.517, 9.106, 7.645], [4.348, 6.518, 9.253], [0.094, 0.219, 9.55], [4.18, 0.218, 9.564], [0.061, 6.159, 9.599], [6.47, 1.593, 9.667], [2.122, 7.721, 9.761], [2.136, 1.756, 9.84], [6.579, 7.655, 9.849], [6.801, 3.071, 11.765], [0.254, 4.578, 12.024], [4.227, 4.01, 12.321], [8.542, 11.936, 12.401], [4.218, 11.985, 12.427], [4.219, 8.05, 12.513], [6.404, 1.912, 14.142], [2.024, 1.905, 14.155], [6.423, 5.98, 14.202], [2.024, 6.014, 14.233], [2.02, 10.021, 14.252], [6.42, 10.012, 14.255], [4.213, 1.886, 14.341], [2.074, 3.954, 14.36], [6.367, 12.082, 14.369], [4.228, 5.966, 14.368], [2.004, 12.078, 14.366], [6.164, 3.946, 14.398], [8.54, 1.788, 14.431], [4.22, 10.02, 14.449], [2.238, 8.021, 14.485], [6.178, 8.004, 14.487], [8.534, 5.89, 14.489], [8.538, 10.103, 14.541], [8.526, 3.956, 16.163], [8.538, 7.98, 16.203], [8.532, 12.098, 16.215], [6.361, 1.888, 16.241], [4.21, 12.119, 16.236], [4.201, 3.897, 16.24], [2.138, 1.887, 16.237], [4.211, 7.998, 16.307], [2.123, 5.952, 16.318], [6.365, 5.95, 16.318], [2.11, 10.045, 16.348], [6.376, 10.041, 16.347], [2.042, 3.913, 16.456], [6.359, 12.085, 16.465], [2.044, 12.088, 16.461], [6.386, 3.914, 16.5], [2.026, 7.995, 16.541], [6.387, 7.993, 16.538], [4.214, 7.998, 18.398], [4.212, 3.921, 18.354], [4.215, 12.08, 18.347], [8.538, 7.997, 18.355], [8.539, 3.917, 18.325], [8.538, 12.082, 18.344], [4.185, 5.955, 18.573], [4.182, 1.887, 18.554], [4.187, 10.047, 18.568], [8.512, 5.958, 18.563], [8.506, 1.892, 18.582], [8.51, 10.037, 18.571], [2.047, 7.999, 18.639], [2.045, 3.915, 18.602], [2.048, 12.084, 18.599], [6.38, 7.998, 18.638], [6.378, 3.917, 18.613], [6.378, 12.083, 18.601], [2.046, 5.946, 20.367], [2.047, 1.886, 20.365], [2.047, 10.053, 20.367], [6.372, 5.949, 20.372], [6.368, 1.883, 20.371], [6.371, 10.052, 20.369], [8.555, 8.002, 20.456], [8.558, 3.924, 20.441], [8.559, 12.081, 20.446], [4.237, 8.003, 20.478], [4.235, 3.922, 20.452], [4.236, 12.083, 20.447], [8.53, 10.042, 20.668], [8.53, 5.96, 20.664], [8.529, 1.888, 20.675], [4.205, 10.045, 20.671], [4.204, 5.958, 20.674], [4.204, 1.886, 20.667], [2.048, 10.044, 22.478], [2.047, 5.962, 22.478], [2.048, 1.888, 22.479], [6.373, 10.045, 22.477], [6.373, 5.961, 22.479], [6.372, 1.888, 22.484], [2.026, 8.004, 22.69], [2.023, 3.925, 22.703], [2.022, 12.084, 22.703], [6.344, 8.005, 22.677], [6.343, 3.925, 22.699], [6.344, 12.083, 22.7], [8.535, 10.052, 22.78], [8.535, 5.953, 22.779], [8.531, 1.889, 22.787], [4.208, 10.053, 22.779], [4.208, 5.952, 22.78], [4.212, 1.887, 22.783], [8.536, 8.002, 24.51], [8.531, 3.925, 24.545], [8.531, 12.083, 24.546], [4.2, 8.003, 24.512], [4.203, 3.923, 24.546], [4.203, 12.084, 24.547], [6.387, 10.046, 24.583], [6.386, 5.964, 24.585], [6.39, 1.89, 24.588], [2.066, 10.037, 24.577], [2.066, 5.971, 24.576], [2.065, 1.89, 24.574], [6.364, 12.082, 24.798], [6.365, 8.004, 24.759], [6.364, 3.926, 24.797], [2.04, 12.082, 24.804], [2.041, 8.004, 24.801], [2.04, 3.926, 24.803]]}, "structure_relaxed_in_r2scan": {"lattice_angstrom": [[8.647, 0.0, 0.0], [0.0, 12.229, 0.0], [4.225, 2.949, 43.79]], "species": ["N", "N", "N", "N", "N", "N", "Mo", "Mo", "Mo", "Mo", "Mo", "Mo", "Mo", "Mo", "Mo", "Mo", "Mo", "Mo", "Mo", "Mo", "Mo", "Mo", "Mo", "Mo", "Mo", "Mo", "Mo", "Mo", "Mo", "Mo", "N", "N", "N", "N", "N", "N", "Te", "Te", "Te", "Te", "Te", "Te", "Te", "Te", "Te", "Zn", "Zn", "Zn", "Zn", "Zn", "Zn", "Zn", "Zn", "Te", "Te", "Te", "Te", "Te", "Te", "Te", "Te", "Zn", "Zn", "Zn", "Zn", "Te", "Te", "Te", "Te", "Zn", "Zn", "Zn", "Zn", "Te", "Te", "Te", "Te", "Zn", "Zn", "Zn", "Zn", "Te", "Te", "Te", "Te", "Zn", "Zn", "Zn", "Zn", "Te", "Te", "Te", "Te", "Zn", "Zn", "Zn", "Zn", "Te", "Te", "Te", "Te", "Zn", "Zn", "Zn", "Zn", "Zn", "Te", "Te", "Zn", "Zn", "Te", "Te", "Zn", "Zn", "Zn", "Zn", "Zn", "Te", "Te", "Te", "Te", "Zn", "Te", "Te", "Te", "Te", "Te", "N", "N", "N", "N", "N", "N", "Mo", "Mo", "Mo", "Mo", "Mo", "Mo", "Mo", "Mo", "Mo", "Mo", "Mo", "Mo", "Mo", "Mo", "Mo", "Mo", "Mo", "Mo", "Mo", "Mo", "Mo", "Mo", "Mo", "Mo", "N", "N", "N", "N", "N", "N", "N", "N", "N", "N", "N", "N", "Mo", "Mo", "Mo", "Mo", "Mo", "Mo", "Mo", "Mo", "Mo", "Mo", "Mo", "Mo", "Mo", "Mo", "Mo", "Mo", "Mo", "Mo", "Mo", "Mo", "Mo", "Mo", "Mo", "Mo", "N", "N", "N", "N", "N", "N", "N", "N", "N", "N", "N", "N", "Mo", "Mo", "Mo", "Mo", "Mo", "Mo", "Mo", "Mo", "Mo", "Mo", "Mo", "Mo", "Mo", "Mo", "Mo", "Mo", "Mo", "Mo", "Mo", "Mo", "Mo", "Mo", "Mo", "Mo", "N", "N", "N", "N", "N", "N"], "cartesian_positions_angstrom": [[8.612, 4.974, -17.213], [4.351, 4.974, -17.218], [-0.026, 9.049, -17.188], [4.344, 9.051, -17.176], [4.346, 0.898, -17.177], [-0.026, 0.899, -17.188], [8.718, 11.089, -17.091], [4.233, 11.09, -17.046], [0.052, 7.022, -17.002], [0.053, 2.925, -17.002], [4.258, 7.015, -17.009], [4.258, 2.932, -17.011], [2.158, 4.974, -17.036], [2.162, 9.063, -17.09], [2.162, 0.885, -17.09], [6.482, 8.985, -16.904], [6.484, 0.964, -16.9], [6.485, 4.973, -16.838], [6.48, 7.112, -15.199], [6.48, 2.834, -15.194], [2.151, 11.09, -15.165], [0.211, 4.974, -15.143], [4.125, 4.974, -15.148], [6.481, 11.089, -15.208], [8.657, 9.021, -15.098], [4.331, 9.037, -15.088], [8.656, 0.927, -15.097], [4.331, 0.91, -15.087], [2.158, 7.044, -15.082], [2.158, 2.903, -15.079], [-0.01, 11.088, -15.051], [4.314, 11.088, -15.004], [8.614, 6.967, -14.917], [8.614, 2.98, -14.915], [4.349, 2.971, -14.927], [4.349, 6.977, -14.927], [2.152, 9.079, -13.125], [2.171, 4.978, -13.118], [6.491, 9.016, -13.114], [2.154, 0.865, -13.118], [6.49, 0.921, -13.11], [0.002, 10.843, -9.911], [4.32, 10.841, -9.912], [4.344, 4.688, -9.874], [8.63, 4.689, -9.875], [2.161, 9.587, -9.249], [6.485, 9.59, -9.265], [2.163, 3.477, -9.198], [6.487, 3.447, -9.168], [0.007, 12.17, -7.64], [4.317, 12.169, -7.641], [4.33, 6.073, -7.632], [8.642, 6.074, -7.632], [2.163, 7.618, -7.558], [6.485, 7.629, -7.56], [2.162, 1.494, -7.538], [6.485, 1.47, -7.52], [0.0, 10.701, -5.405], [0.0, 4.586, -5.405], [4.324, 10.701, -5.405], [4.324, 4.586, -5.405], [2.162, 3.057, -5.405], [2.162, 9.172, -5.405], [6.486, 3.057, -5.405], [6.486, 9.172, -5.405], [2.162, 1.529, -3.243], [2.162, 7.643, -3.243], [6.486, 1.529, -3.243], [6.486, 7.643, -3.243], [4.324, 6.115, -3.243], [4.324, 0.0, -3.243], [0.0, 6.115, -3.243], [0.0, 0.0, -3.243], [4.324, 4.586, -1.081], [4.324, 10.701, -1.081], [0.0, 4.586, -1.081], [0.0, 10.701, -1.081], [6.486, 9.172, -1.081], [6.486, 3.057, -1.081], [2.162, 9.172, -1.081], [2.162, 3.057, -1.081], [6.486, 7.643, 1.081], [6.486, 1.529, 1.081], [2.162, 7.643, 1.081], [2.162, 1.529, 1.081], [0.0, 0.0, 1.081], [0.0, 6.115, 1.081], [4.324, 0.0, 1.081], [4.324, 6.115, 1.081], [0.0, 10.701, 3.243], [0.0, 4.586, 3.243], [4.324, 10.701, 3.243], [4.324, 4.586, 3.243], [2.162, 3.057, 3.243], [2.162, 9.172, 3.243], [6.486, 3.057, 3.243], [6.486, 9.172, 3.243], [2.162, 1.529, 5.405], [2.162, 7.643, 5.405], [6.486, 1.529, 5.405], [6.486, 7.643, 5.405], [4.324, 6.115, 5.405], [4.324, 0.0, 5.405], [0.0, 6.115, 5.405], [0.0, 0.0, 5.405], [6.489, 3.108, 7.519], [0.022, 4.551, 7.527], [4.305, 4.568, 7.541], [2.156, 2.994, 7.587], [2.155, 9.186, 7.57], [8.643, 10.73, 7.609], [4.35, 10.714, 7.628], [6.52, 9.12, 7.639], [4.342, 6.558, 9.208], [0.093, 0.223, 9.595], [4.201, 0.221, 9.613], [0.05, 6.262, 9.485], [6.484, 1.617, 9.719], [2.129, 7.771, 9.756], [2.148, 1.756, 9.866], [6.565, 7.707, 9.852], [6.848, 3.184, 11.774], [0.334, 4.622, 12.042], [4.256, 3.901, 12.404], [8.504, 11.846, 12.446], [4.187, 11.875, 12.482], [4.176, 7.941, 12.622], [6.366, 1.81, 14.279], [2.005, 1.812, 14.247], [6.401, 5.887, 14.329], [2.024, 5.902, 14.402], [1.996, 9.935, 14.402], [6.392, 9.931, 14.428], [4.178, 1.795, 14.46], [1.958, 3.845, 14.431], [6.303, 11.995, 14.469], [4.208, 5.86, 14.519], [1.967, 11.99, 14.445], [6.186, 3.842, 14.477], [8.511, 1.709, 14.536], [4.195, 9.957, 14.582], [2.153, 7.923, 14.596], [6.181, 7.91, 14.591], [8.504, 5.801, 14.572], [8.509, 10.013, 14.638], [8.487, 3.867, 16.207], [8.501, 7.897, 16.304], [8.488, 12.005, 16.264], [6.323, 1.802, 16.368], [4.168, 12.033, 16.294], [4.162, 3.793, 16.252], [2.084, 1.801, 16.323], [4.178, 7.907, 16.368], [2.045, 5.879, 16.464], [6.36, 5.875, 16.43], [2.063, 9.947, 16.47], [6.342, 9.945, 16.505], [2.015, 3.827, 16.543], [6.331, 11.998, 16.562], [2.023, 12.0, 16.547], [6.346, 3.832, 16.586], [1.997, 7.913, 16.661], [6.357, 7.903, 16.652], [4.198, 7.911, 18.496], [4.2, 3.837, 18.385], [4.199, 12.0, 18.422], [8.514, 7.913, 18.464], [8.508, 3.829, 18.379], [8.508, 12.002, 18.422], [4.164, 5.859, 18.559], [4.164, 1.808, 18.504], [4.189, 9.966, 18.565], [8.477, 5.862, 18.551], [8.435, 1.809, 18.568], [8.447, 9.959, 18.588], [2.034, 7.913, 18.749], [2.032, 3.839, 18.663], [2.04, 11.998, 18.667], [6.369, 7.918, 18.743], [6.358, 3.848, 18.691], [6.354, 11.986, 18.677], [2.025, 5.853, 20.382], [2.026, 1.802, 20.361], [2.024, 9.984, 20.384], [6.353, 5.874, 20.542], [6.353, 1.806, 20.512], [6.35, 9.962, 20.528], [8.473, 7.924, 20.576], [8.487, 3.842, 20.501], [8.5, 11.993, 20.533], [4.277, 7.921, 20.611], [4.27, 3.849, 20.509], [4.268, 11.99, 20.536], [8.544, 9.962, 20.696], [8.545, 5.877, 20.667], [8.547, 1.807, 20.679], [4.167, 9.96, 20.676], [4.166, 5.878, 20.666], [4.175, 1.808, 20.631], [2.049, 9.966, 22.494], [2.048, 5.875, 22.491], [2.053, 1.809, 22.472], [6.382, 9.964, 22.678], [6.38, 5.876, 22.689], [6.385, 1.808, 22.664], [2.052, 7.918, 22.675], [2.036, 3.838, 22.666], [2.032, 12.008, 22.657], [6.35, 7.921, 22.448], [6.351, 3.84, 22.405], [6.353, 12.002, 22.409], [8.538, 9.966, 22.809], [8.534, 5.884, 22.791], [8.534, 1.804, 22.797], [4.215, 9.954, 22.787], [4.221, 5.893, 22.778], [4.22, 1.806, 22.763], [8.54, 7.919, 24.462], [8.523, 3.837, 24.488], [8.521, 12.012, 24.494], [4.206, 7.921, 24.466], [4.224, 3.829, 24.478], [4.226, 12.019, 24.482], [6.394, 9.96, 24.816], [6.398, 5.884, 24.824], [6.386, 1.809, 24.797], [2.074, 9.949, 24.612], [2.07, 5.897, 24.61], [2.092, 1.808, 24.585], [6.375, 11.998, 24.541], [6.373, 7.92, 24.596], [6.376, 3.849, 24.54], [2.059, 11.996, 24.762], [2.055, 7.922, 24.794], [2.059, 3.851, 24.768]]}}], "notes_on_the_results": {"notes": ["in cell 1 the two interfaces together are rich in the semiconductor's anions, as the search could choose among a face's endings and add atoms; a real contact with fewer to draw on could have another barrier", "the search could add or remove atoms at the chemical potentials given, as if from a reservoir, and the interface energy includes what that gained; had the two crystals been their only source, with pure elements left over, the same cells would give 1.37 J/m², or less if those elements reacted in turn", "the learned potential has this contact's own cell up to 4% from r²SCAN's, so its choice of cells, and the strain energy that the interface energy rests on, are less sure", "the calculated gap is 0.2 to 0.4 eV narrower than the measured one"]}, "run_times": ["structure search with the learned potential PET-MAD, 2 runs (113 to 235 atoms): 716 to 1,074 s each on 16 vCPUs (AMD EPYC, Intel Xeon).", "r²SCAN relaxation in our DFT code (235 atoms): 932 s on 60 vCPUs (AMD EPYC).", "r²SCAN single point in our DFT code (235 atoms): 723 s on 60 vCPUs (AMD EPYC)."]}